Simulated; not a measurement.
{"formula": "Zr4FeAu", "space_group": "P4/mcc", "property": "Mössbauer parameters", "of": {"nucleus": "197Au"}, "method": {"name": "r²SCAN", "program": "dft", "known_error": "Those of linear gold(I) were 11 to 38% too small, and those of square-planar gold(III) up to 1.9 mm/s off, most of all where the measured one is near zero. These runs use the DFT code's usual PAW data, as the ground state did."}, "notes": ["The hyperfine field rests on the calculated magnetic order, leaves out its orbital and dipolar parts, which can be as large, and isn't given as a value. It has hardly been tested at this nucleus, and may be several times off.", "Spin–orbit coupling is left out, which can move the gradients at and beside Au. In our tests it moved some heavy elements' by next to nothing, and Bi's in Bi₂Se₃ by over half.", "The gradients are those of the magnetic state, whose order, uneven filling of the orbitals or slight distortion can give a site a gradient or an asymmetry that the structure's symmetry forbids.", "The line was fitted to shifts from −1.47 to +2.45 mm/s, so one outside that range may be further off.", "The remaining notes are on the crystal's structure and ground state.", "r²SCAN puts the magnetic metals Cr, Fe and Co too low in energy beside many of their compounds, so one that has been made can seem unstable, most of all where that element is among its competing phases.", "r²SCAN can give a metal moments that are too large, or that the real one lacks, and can choose the wrong order."], "structure": {"cell": {"a": 6.512, "c": 5.717}, "sites": [["Zr", "8m", 0.1526, 0.3148, 0], ["Fe", "2a", 0, 0, 0.25], ["Au", "2c", 0.5, 0.5, 0.25]], "relaxed_in": "r²SCAN", "starting_structure": "a calculated one from the Alexandria database"}, "values": {"sites": {"Au": {"isomer_shift_mm_per_s": null, "quadrupole_splitting_mm_per_s": 0.27, "Vzz_1e21_V_per_m2": 2.51, "asymmetry": 0, "Vzz_axis": "along c (towards a neighbouring Au)", "contact_hyperfine_field_T": null}}}, "ground_state": {"method": "r²SCAN", "program": "dft", "energy_above_hull_meV_per_atom": 94, "magnetic_order": "antiferromagnetic"}, "notes_on_the_results": {"notes": ["The parameters are for atoms at rest. Velocities are for the γ ray of 77.3 keV. The splitting has the sign of eQVzz, for the ground level's tabulated quadrupole moment Q of +547 mb (Stone, IAEA, INDC(NDS)-0833, 2021).", "At Au the isomer shift comes out as +6.53 mm/s.", "At Au the calculation gives a contact hyperfine field of zero.", "By Löwdin's projections in the DFT code, Au's d orbitals hold 9.53 electrons, and dxy + dx²−y² − (dxz + dyz)/2 − dz² is −0.01, with z along the axis of Vzz. These counts move charge from anions to cations, so they compare only between sites with like neighbours, and to about 0.03 electron. A positive imbalance makes Vzz more positive, but uneven p orbitals, which aren't counted, often outweigh it.", "The isomer shift is against a source in Pt, from the density at the nucleus by a straight line that is fitted to the measured shifts of 12 sites. It misses those by nearly a fifth of their range, so the shift isn't given as a value."]}, "run_times": {"this_property": ["r²SCAN single point with electric field gradients (24 atoms, 384 k-points, spin-polarised): 2.3 min on 16 vCPUs (Intel Xeon).", "r²SCAN single point with electric field gradients on a coarser k-mesh as a check (24 atoms, 180 k-points, spin-polarised): 3.4 min on 16 vCPUs (Intel Xeon).", "r²SCAN single point (24 atoms, 180 k-points, spin-polarised): 95 s on 16 vCPUs (AMD EPYC).", "Together these used 1.9 vCPU-hours."]}}